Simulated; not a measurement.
{"formula": "SrCa2Cu2Si2", "space_group": "R-3m", "property": "magnetic moments under pressure", "method": {"name": "r²SCAN, from cells of slightly less and more volume with the shape and atoms relaxed, at 0 K", "program": "dft", "known_error": "In our tests of r²SCAN on three strongly magnetic metals, the net moment's fall with pressure was within 12% of the measured one in two of them, but three times too small in YFe₂, and in 29 crystals whose d ln m/d ln V was 1 or more, another meta-GGA found no magnetic order in half, and typically differed by a factor of two in the rest."}, "caution": "The crystal's structure or ground state is in some doubt; see the notes after the results.", "values": {"log_moment_slope_with_log_volume": null, "hydrostatic_bulk_modulus_GPa": null}, "structure": {"cell": {"a": 4.312, "c": 30.235}, "sites": [["Sr", "3a", 0, 0, 0], ["Ca", "6c", 0, 0, 0.1242], ["Cu", "6c", 0, 0, 0.4058], ["Si", "6c", 0, 0, 0.2593]], "relaxed_in": "r²SCAN", "starting_structure": "a calculated one from the Alexandria database"}, "ground_state": {"method": "r²SCAN", "program": "dft", "energy_above_hull_meV_per_atom": 45, "magnetic_order": "ferromagnetic", "kind_of_order_is_decided_in_this_method": false}, "notes_on_the_results": {"notes": ["Under pressure the stress doesn't follow the strain smoothly, as happens near a transition, so the numbers that follow may be far off, and don't count as results. With 2% less and more volume (steps of 0.02 in ln V), and the shape and atoms relaxed, in the same magnetic order, the pressure changes by +0.60 and −0.30 GPa, which is a bulk modulus of 22.5 GPa. Each 1% of volume changes a by −0.09% and c by 1.19%. The integral of the spin density's size, which is 0.06 μB per atom, changes by −8.10% when squeezed and by +8.24% when stretched, so d ln m/d ln V is 4.08. The net moment changes by −0.034 and +0.034 μB per formula unit.", "The remaining notes are on the crystal's structure and ground state.", "The magnetic order is undecided, since no order with opposed spins was tried. DFT often gives a metal weak moments that the real one lacks, so this one's may not be real."]}, "run_times": {"this_property": ["r²SCAN relaxation in a fixed cell, 7 runs (7 atoms, 675 k-points, spin-polarised): from 14 s (2 steps) to 28 s (5 steps) on 16 vCPUs (AMD EPYC), summing to 2.5 min."]}}